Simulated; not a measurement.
{"pair": "Sb–Pb", "atomic_numbers": [51, 82], "series": ["Short-range repulsion between Sb and another atom", "Short-range repulsion between Pb and another atom"], "about": "The energy of two neutral atoms as they're pushed together, over that of the separate atoms in the same method. It sets how an ion scatters and slows in plasma etching, sputtering and implantation. Each value is that of the lowest electronic state found with the nuclei at rest. A real collision can be too fast to stay in that state, and can eject electrons, and in a solid the neighbours change the last few eV.", "method": "All-electron calculations in PySCF, spin-unrestricted, with scalar relativity (spin-free X2C), Gaussian nuclei, density fitting and no spin–orbit coupling. The basis is Dyall's uncontracted all-electron triple-zeta one, to which we added even-tempered diffuse functions, and d and f functions in its gaps. It has no counterpoise correction. Of the functionals, r²SCAN is the main one, and only ωB97M-V has a term for dispersion.", "search": "At each distance r²SCAN searched the spins and the numbers of filled σ, π, δ and φ orbitals, in the like double-zeta basis, with real orbitals and the symmetry C2v. It moved one electron at a time, tried the neighbouring distances' configurations and orbitals, and tried opposite spins on the two atoms. The other methods ranked up to twelve of its configurations within 2 eV of its lowest, in that basis. Its own lowest few and each of theirs were then run in the triple-zeta basis, where each method gives its lowest. They all start from r²SCAN's orbitals, so they can miss a state that it puts higher or lacks, as where Hartree–Fock would part the two spins further, or slide into another of the same symmetry. No solution's stability was tested, so one may be a saddle point, and too high. For each free atom, up to eight within 2 eV were run in every method. A d-block atom was also run from every high-spin filling of its s and d orbitals, and of their hybrids. Under about 100 eV, Hartree–Fock then made a like search of its own for the pair, and gives the lower of its two results. MP2 and CCSD(T) weren't run on that search's states.", "correlated_methods": "CCSD(T) is unrestricted MP2 in the triple-zeta basis, plus the difference between CCSD(T) and MP2 in the double-zeta one, without its highest empty orbitals. For the pair it's the lowest over the configurations that are lowest in r²SCAN, ωB97M-V or MP2. A run with an amplitude over 0.6 has broken down, and isn't counted, for the pair or for an atom. CCSD(T) also needs the same Hartree–Fock determinant in both bases. So under 100 eV it isn't given where a jump in the difference between their MP2 correlation energies suggests otherwise, as at about 0.2% of points. MP2 and CCSD(T) correlate the outer 29 of the 133 electrons, and are given only at distances where a gap still lies between those and the rest. In MP2 tests of four heavy pairs that freeze shallow shells, that raised the repulsion by up to 4% at 20 to 110 eV, and by up to 16% at a few eV.", "formulas": "ZBL, Kr–C and Molière aren't calculations of this pair. They're the general screened Coulomb formulas that simulators of sputtering and implantation use, with the last two on Firsov's screening length, as in SDTrimSP's manual (Mutzke et al., report IPP 2019-02).", "numerical_checks": "A sample of 89 pairs was searched again, about twice as widely. Atoms with open d shells are the hardest to search, and there is one such atom in 39 of those pairs, and two in 14. Of the sample's 1845 distances, the second search was over 0.05 eV lower at 5 (at worst by 0.08 eV, for Mg–La at 2.2 Å, or 4% of its energy of 2.11 eV), and the first at 4 (at worst by 0.12 eV, for Br–Zr at 2 Å, or 7.1% of its energy of -1.67 eV). At 24 test geometries of 12 pairs, a much finer grid, exact integrals on the same density, and dropping fewer nearly dependent functions each moved r²SCAN's repulsion by at most 0.004 eV, and at most 0.7%.", "lab_check": "This sort of pair hasn't been checked against measurements, which we have only for pairs of noble gases. Pairs of noble gases missed our check against 26 curves of 14 pairs, which were fitted to the scattering of fast beams between 1954 and 1974, and mostly come from one review (Leonas, Sov. Phys. Usp. 15, 266 (1973)). At the middles of those curves, from 0.4 to 78 eV, r²SCAN's closest approach is off by a mean 5.4% (the mark was 5%, the signed mean is +3.7% and the worst 13%), CCSD(T)'s by 5.4% and the ZBL formula's by 9.7%. In its changes between pairs, of a mean 0.61 Å, r²SCAN is off by 21% (the mark was a third), with the right sign in 219 of the 222 over 0.1 Å.", "doubts": ["All the methods lack spin–orbit coupling, which is strong in Pb. In rough tests of six pairs with W, Pt, Pb or Bi (smeared r²SCAN without spin, in the double-zeta basis), it raised the repulsion by 8 to 48% at 2 to 5 eV, and moved it by up to 5% near 35 eV, and by at most 0.6% over 200 eV. So the last few eV are probably too low, and the free atom's spin needn't be the real one's."], "free_atoms_in_r²SCAN": {"Sb": {"spin": 3, "highest_filled_level_eV": -5.83}, "Pb": {"spin": 2, "highest_filled_level_eV": -4.2}}, "energies_eV": [{"distance_Å": 0.4, "r²SCAN": 8992.9, "LDA": 8968.9, "PBE0": 8986.9, "ωB97M-V": 8992.1, "Hartree–Fock": 9006.0, "ZBL": 9861.9, "Kr–C": 8489.0, "Molière": 10342.0}, {"distance_Å": 0.45, "r²SCAN": 6317.2, "LDA": 6296.7, "PBE0": 6312.7, "ωB97M-V": 6317.1, "Hartree–Fock": 6331.0, "ZBL": 6936.1, "Kr–C": 5888.8, "Molière": 7450.2}, {"distance_Å": 0.5, "r²SCAN": 4596.8, "LDA": 4578.7, "PBE0": 4593.5, "ωB97M-V": 4597.2, "Hartree–Fock": 4611.9, "ZBL": 4990.8, "Kr–C": 4178.6, "Molière": 5447.1}, {"distance_Å": 0.6, "r²SCAN": 2595.2, "LDA": 2580.5, "PBE0": 2593.4, "ωB97M-V": 2597.0, "Hartree–Fock": 2612.6, "ZBL": 2723.9, "Kr–C": 2219.1, "Molière": 3005.6}, {"distance_Å": 0.7, "r²SCAN": 1511.6, "LDA": 1499.8, "PBE0": 1510.5, "ωB97M-V": 1513.6, "Hartree–Fock": 1528.1, "ZBL": 1567.5, "Kr–C": 1242.6, "Molière": 1708.7}, {"distance_Å": 0.8, "r²SCAN": 916.1, "LDA": 906.9, "PBE0": 915.3, "ωB97M-V": 917.9, "Hartree–Fock": 928.2, "ZBL": 938.6, "Kr–C": 722.3, "Molière": 992.1}, {"distance_Å": 0.9, "r²SCAN": 577.0, "LDA": 569.0, "PBE0": 576.3, "ωB97M-V": 578.3, "Hartree–Fock": 586.9, "MP2": 579.9, "CCSD(T)": 581.4, "ZBL": 580.2, "Kr–C": 431.2, "Molière": 585.3}, {"distance_Å": 1.0, "r²SCAN": 366.4, "LDA": 360.0, "PBE0": 365.7, "ωB97M-V": 367.2, "Hartree–Fock": 374.8, "MP2": 367.4, "CCSD(T)": 369.1, "ZBL": 368.5, "Kr–C": 262.4, "Molière": 349.6}, {"distance_Å": 1.1, "r²SCAN": 233.9, "LDA": 228.8, "PBE0": 233.3, "ωB97M-V": 234.3, "Hartree–Fock": 240.1, "MP2": 234.0, "CCSD(T)": 235.4, "ZBL": 239.6, "Kr–C": 162.0, "Molière": 210.9}, {"distance_Å": 1.2, "r²SCAN": 150.4, "LDA": 146.4, "PBE0": 150.0, "ωB97M-V": 150.7, "Hartree–Fock": 155.2, "MP2": 150.1, "CCSD(T)": 151.2, "ZBL": 159.2, "Kr–C": 101.1, "Molière": 128.3}, {"distance_Å": 1.3, "r²SCAN": 97.6, "LDA": 94.25, "PBE0": 97.31, "ωB97M-V": 97.77, "Hartree–Fock": 101.6, "MP2": 96.99, "CCSD(T)": 97.94, "ZBL": 107.8, "Kr–C": 63.69, "Molière": 78.62}, {"distance_Å": 1.4, "r²SCAN": 63.72, "LDA": 60.87, "PBE0": 63.53, "ωB97M-V": 63.85, "Hartree–Fock": 67.21, "MP2": 63.03, "CCSD(T)": 63.87, "ZBL": 74.34, "Kr–C": 40.38, "Molière": 48.45}, {"distance_Å": 1.5, "r²SCAN": 41.63, "LDA": 39.15, "PBE0": 41.52, "ωB97M-V": 41.75, "Hartree–Fock": 44.85, "MP2": 40.97, "CCSD(T)": 41.72, "ZBL": 52.06, "Kr–C": 25.75, "Molière": 30.02}, {"distance_Å": 1.6, "r²SCAN": 27.0, "LDA": 24.8, "PBE0": 26.94, "ωB97M-V": 27.11, "Hartree–Fock": 30.04, "MP2": 26.42, "CCSD(T)": 27.08, "ZBL": 36.98, "Kr–C": 16.5, "Molière": 18.68}, {"distance_Å": 1.8, "r²SCAN": 10.53, "LDA": 8.72, "PBE0": 10.52, "ωB97M-V": 10.64, "Hartree–Fock": 13.33, "MP2": 10.13, "CCSD(T)": 10.64, "ZBL": 19.33, "Kr–C": 6.858, "Molière": 7.313}, {"distance_Å": 2.0, "r²SCAN": 2.979, "LDA": 1.434, "PBE0": 2.996, "ωB97M-V": 3.104, "Hartree–Fock": 5.618, "MP2": 2.747, "CCSD(T)": 3.109, "ZBL": 10.5, "Kr–C": 2.887, "Molière": 2.899}, {"distance_Å": 2.2, "r²SCAN": -0.362, "LDA": -1.723, "PBE0": -0.325, "ωB97M-V": -0.19, "Hartree–Fock": 2.166, "MP2": -0.286, "CCSD(T)": -0.185, "ZBL": 5.866, "Kr–C": 1.228, "Molière": 1.161}, {"distance_Å": 2.4, "r²SCAN": -1.633, "LDA": -2.875, "PBE0": -1.58, "ωB97M-V": -1.494, "Hartree–Fock": 0.556, "MP2": -1.685, "CCSD(T)": -1.534, "ZBL": 3.347, "Kr–C": 0.526, "Molière": 0.469}], "closest_approach": {"about": "The turning point of a head-on collision with that energy in the centre-of-mass frame, by interpolating each method's energies.", "values": [{"energy_eV": 1, "distance_Å": {"r²SCAN": 2.096, "LDA": 2.02, "PBE0": 2.097, "ωB97M-V": 2.106, "Hartree–Fock": 2.322, "MP2": 2.095, "CCSD(T)": 2.107, "ZBL": 2.849, "Kr–C": 2.248, "Molière": 2.233}, "formulas'_errors_in_%_of_r²SCAN's_distance": {"ZBL": 35.9, "Kr–C": 7.3, "Molière": 6.5}, "of_the_methods_but_Hartree–Fock": {"spread_in_%_of_r²SCAN's_distance": 4.2, "against_ZBL": "all stop the atoms closer together"}}, {"energy_eV": 3, "distance_Å": {"r²SCAN": 1.999, "LDA": 1.94, "PBE0": 2.0, "ωB97M-V": 2.004, "Hartree–Fock": 2.137, "MP2": 1.989, "CCSD(T)": 2.005, "ZBL": 2.44, "Kr–C": 1.991, "Molière": 1.993}, "formulas'_errors_in_%_of_r²SCAN's_distance": {"ZBL": 22.0, "Kr–C": -0.4, "Molière": -0.3}, "of_the_methods_but_Hartree–Fock": {"spread_in_%_of_r²SCAN's_distance": 3.2, "against_ZBL": "all stop the atoms closer together"}}, {"energy_eV": 10, "distance_Å": {"r²SCAN": 1.81, "LDA": 1.777, "PBE0": 1.81, "ωB97M-V": 1.812, "Hartree–Fock": 1.868, "MP2": 1.803, "CCSD(T)": 1.812, "ZBL": 2.016, "Kr–C": 1.714, "Molière": 1.733}, "formulas'_errors_in_%_of_r²SCAN's_distance": {"ZBL": 11.4, "Kr–C": -5.3, "Molière": -4.3}, "of_the_methods_but_Hartree–Fock": {"spread_in_%_of_r²SCAN's_distance": 2.0, "against_ZBL": "all stop the atoms closer together"}}, {"energy_eV": 30, "distance_Å": {"r²SCAN": 1.576, "LDA": 1.559, "PBE0": 1.576, "ωB97M-V": 1.577, "Hartree–Fock": 1.6, "MP2": 1.572, "CCSD(T)": 1.577, "ZBL": 1.663, "Kr–C": 1.466, "Molière": 1.5}, "formulas'_errors_in_%_of_r²SCAN's_distance": {"ZBL": 5.5, "Kr–C": -7.0, "Molière": -4.8}, "of_the_methods_but_Hartree–Fock": {"spread_in_%_of_r²SCAN's_distance": 1.1, "against_ZBL": "all stop the atoms closer together"}}, {"energy_eV": 100, "distance_Å": {"r²SCAN": 1.294, "LDA": 1.286, "PBE0": 1.294, "ωB97M-V": 1.295, "Hartree–Fock": 1.304, "MP2": 1.293, "CCSD(T)": 1.295, "ZBL": 1.32, "Kr–C": 1.202, "Molière": 1.251}, "formulas'_errors_in_%_of_r²SCAN's_distance": {"ZBL": 2.0, "Kr–C": -7.1, "Molière": -3.4}, "of_the_methods_but_Hartree–Fock": {"spread_in_%_of_r²SCAN's_distance": 0.7, "against_ZBL": "all stop the atoms closer together"}}, {"energy_eV": 300, "distance_Å": {"r²SCAN": 1.044, "LDA": 1.04, "PBE0": 1.044, "ωB97M-V": 1.045, "Hartree–Fock": 1.05, "MP2": 1.045, "CCSD(T)": 1.046, "ZBL": 1.047, "Kr–C": 0.973, "Molière": 1.03}, "formulas'_errors_in_%_of_r²SCAN's_distance": {"ZBL": 0.3, "Kr–C": -6.9, "Molière": -1.4}, "of_the_methods_but_Hartree–Fock": {"spread_in_%_of_r²SCAN's_distance": 0.6, "against_ZBL": "all stop the atoms closer together"}}, {"energy_eV": 1000, "distance_Å": {"r²SCAN": 0.782, "LDA": 0.78, "PBE0": 0.782, "ωB97M-V": 0.782, "Hartree–Fock": 0.784, "ZBL": 0.787, "Kr–C": 0.739, "Molière": 0.799}, "formulas'_errors_in_%_of_r²SCAN's_distance": {"ZBL": 0.7, "Kr–C": -5.4, "Molière": 2.1}, "of_the_methods_but_Hartree–Fock": {"spread_in_%_of_r²SCAN's_distance": 0.3, "against_ZBL": "all stop the atoms closer together"}}, {"energy_eV": 3000, "distance_Å": {"r²SCAN": 0.574, "LDA": 0.573, "PBE0": 0.574, "ωB97M-V": 0.574, "Hartree–Fock": 0.575, "ZBL": 0.583, "Kr–C": 0.551, "Molière": 0.6}, "formulas'_errors_in_%_of_r²SCAN's_distance": {"ZBL": 1.7, "Kr–C": -4.0, "Molière": 4.6}, "of_the_methods_but_Hartree–Fock": {"spread_in_%_of_r²SCAN's_distance": 0.2, "against_ZBL": "all stop the atoms closer together"}}]}, "momentum_transfer_cross_section": {"about": "The classical scattering integral of 1 − cos θ over the impact area, at that energy in the centre-of-mass frame, by our own quadrature. A calculated curve counts only where it's positive, so the pair's attraction is left out. The nuclear stopping is the energy that the moving atom loses to one at rest, integrated over the impact area, and so is that area times half its loss in a head-on collision. It's for the elements' mean masses, and leaves out electronic stopping.", "values": [{"energy_eV": 100, "area_Å²": {"r²SCAN": 5.98, "LDA": 5.9, "PBE0": 5.98, "ωB97M-V": 5.98, "MP2": 5.96, "CCSD(T)": 5.98, "ZBL": 6.27, "Kr–C": 5.11, "Molière": 5.46}, "formulas'_errors_in_%_of_r²SCAN's_area": {"ZBL": 4.8, "Kr–C": -14.6, "Molière": -8.7}, "nuclear_stopping": {"Sb on Pb": {"energy_in_the_laboratory_eV": 159, "eV_Å²": {"r²SCAN": 443.0, "ZBL": 464.0}}, "Pb on Sb": {"energy_in_the_laboratory_eV": 270, "eV_Å²": {"r²SCAN": 753.0, "ZBL": 790.0}}}}, {"energy_eV": 300, "area_Å²": {"r²SCAN": 3.97, "LDA": 3.94, "PBE0": 3.97, "ωB97M-V": 3.98, "MP2": 3.97, "CCSD(T)": 3.98, "ZBL": 4.01, "Kr–C": 3.42, "Molière": 3.79}, "formulas'_errors_in_%_of_r²SCAN's_area": {"ZBL": 0.9, "Kr–C": -13.8, "Molière": -4.7}, "nuclear_stopping": {"Sb on Pb": {"energy_in_the_laboratory_eV": 476, "eV_Å²": {"r²SCAN": 882.0, "ZBL": 890.0}}, "Pb on Sb": {"energy_in_the_laboratory_eV": 811, "eV_Å²": {"r²SCAN": 1500.0, "ZBL": 1510.0}}}}, {"energy_eV": 1000, "area_Å²": {"r²SCAN": 2.32, "LDA": 2.31, "PBE0": 2.32, "ωB97M-V": 2.33, "ZBL": 2.33, "Kr–C": 2.04, "Molière": 2.35}, "formulas'_errors_in_%_of_r²SCAN's_area": {"ZBL": 0.0, "Kr–C": -12.1, "Molière": 1.2}, "nuclear_stopping": {"Sb on Pb": {"energy_in_the_laboratory_eV": 1588, "eV_Å²": {"r²SCAN": 1720.0, "ZBL": 1720.0}}, "Pb on Sb": {"energy_in_the_laboratory_eV": 2702, "eV_Å²": {"r²SCAN": 2930.0, "ZBL": 2930.0}}}}, {"energy_eV": 3000, "area_Å²": {"r²SCAN": 1.3, "LDA": 1.29, "PBE0": 1.3, "ωB97M-V": 1.3, "ZBL": 1.32, "Kr–C": 1.18, "Molière": 1.39}, "formulas'_errors_in_%_of_r²SCAN's_area": {"ZBL": 2.0, "Kr–C": -9.3, "Molière": 7.4}, "nuclear_stopping": {"Sb on Pb": {"energy_in_the_laboratory_eV": 4763, "eV_Å²": {"r²SCAN": 2880.0, "ZBL": 2930.0}}, "Pb on Sb": {"energy_in_the_laboratory_eV": 8105, "eV_Å²": {"r²SCAN": 4900.0, "ZBL": 4990.0}}}}]}, "electronic_states": {"about": "In r²SCAN. The screening is the energy as a share of the bare nuclei's repulsion. The spin is the excess of electrons with one spin over those with the other, or 2S. Where S² is well over S(S + 1), the determinant mixes several spin states, and its spin needn't be the true ground state's. Other methods' spins are given where their lowest configuration's differs. A dipole is positive if the second atom's end is. The next configuration's energy is over the lowest's, and is given only where one that was run lies within 1 eV. It has to differ in its numbers of σ, π, δ or φ electrons, or of doubly filled orbitals.", "values": [{"distance_Å": 0.4, "screening": 0.0597, "electrons": "46 σ, 54 π, 25 δ, 8 φ", "spin": 3, "S²": 3.76, "highest_filled_level_eV": -4.62, "dipole_D": -1.97, "starts_tried": 15}, {"distance_Å": 0.45, "screening": 0.0472, "electrons": "46 σ, 53 π, 26 δ, 8 φ", "spin": 3, "S²": 3.76, "highest_filled_level_eV": -4.15, "dipole_D": 0.58, "next_configuration_eV": 0.67, "starts_tried": 20}, {"distance_Å": 0.5, "screening": 0.0382, "electrons": "46 σ, 53 π, 26 δ, 8 φ", "spin": 3, "S²": 3.76, "highest_filled_level_eV": -3.79, "dipole_D": 0.67, "spin_in_other_methods": {"LDA": 1, "PBE0": 1, "ωB97M-V": 1}, "next_configuration_eV": 0.1, "starts_tried": 20}, {"distance_Å": 0.6, "screening": 0.0259, "electrons": "46 σ, 54 π, 26 δ, 7 φ", "spin": 5, "S²": 8.76, "highest_filled_level_eV": -4.19, "dipole_D": 0.22, "spin_in_other_methods": {"LDA": 1}, "next_configuration_eV": 0.49, "starts_tried": 35}, {"distance_Å": 0.7, "screening": 0.0176, "electrons": "46 σ, 56 π, 26 δ, 5 φ", "spin": 3, "S²": 3.76, "highest_filled_level_eV": -1.71, "dipole_D": -0.49, "next_configuration_eV": 0.37, "starts_tried": 21}, {"distance_Å": 0.8, "screening": 0.0122, "electrons": "47 σ, 56 π, 26 δ, 4 φ", "spin": 3, "S²": 3.76, "highest_filled_level_eV": -1.59, "dipole_D": 0.46, "next_configuration_eV": 0.12, "starts_tried": 25}, {"distance_Å": 0.9, "screening": 0.00862, "electrons": "49 σ, 56 π, 24 δ, 4 φ", "spin": 1, "S²": 1.29, "highest_filled_level_eV": -2.52, "dipole_D": -0.38, "spin_in_other_methods": {"Hartree–Fock": 3}, "next_configuration_eV": 0.28, "starts_tried": 18}, {"distance_Å": 1.0, "screening": 0.00608, "electrons": "49 σ, 56 π, 24 δ, 4 φ", "spin": 1, "S²": 0.76, "highest_filled_level_eV": -2.22, "dipole_D": -0.32, "starts_tried": 10}, {"distance_Å": 1.1, "screening": 0.00427, "electrons": "49 σ, 56 π, 24 δ, 4 φ", "spin": 1, "S²": 0.75, "highest_filled_level_eV": -2.54, "dipole_D": -0.41, "starts_tried": 9}, {"distance_Å": 1.2, "screening": 0.003, "electrons": "49 σ, 56 π, 24 δ, 4 φ", "spin": 1, "S²": 0.75, "highest_filled_level_eV": -3.03, "dipole_D": -0.31, "starts_tried": 8}, {"distance_Å": 1.3, "screening": 0.00211, "electrons": "49 σ, 56 π, 24 δ, 4 φ", "spin": 1, "S²": 0.75, "highest_filled_level_eV": -3.51, "dipole_D": -0.15, "starts_tried": 8}, {"distance_Å": 1.4, "screening": 0.00148, "electrons": "49 σ, 56 π, 24 δ, 4 φ", "spin": 1, "S²": 0.75, "highest_filled_level_eV": -3.94, "dipole_D": -0.01, "starts_tried": 8}, {"distance_Å": 1.5, "screening": 0.00104, "electrons": "49 σ, 56 π, 24 δ, 4 φ", "spin": 1, "S²": 0.76, "highest_filled_level_eV": -4.31, "dipole_D": 0.12, "starts_tried": 8}, {"distance_Å": 1.6, "screening": 0.000717, "electrons": "49 σ, 56 π, 24 δ, 4 φ", "spin": 1, "S²": 0.76, "highest_filled_level_eV": -4.65, "dipole_D": 0.24, "starts_tried": 10}, {"distance_Å": 1.8, "screening": 0.000315, "electrons": "49 σ, 56 π, 24 δ, 4 φ", "spin": 1, "S²": 0.76, "highest_filled_level_eV": -5.23, "dipole_D": 0.49, "starts_tried": 10}, {"distance_Å": 2.0, "screening": 9.89e-05, "electrons": "49 σ, 56 π, 24 δ, 4 φ", "spin": 1, "S²": 0.76, "highest_filled_level_eV": -5.7, "dipole_D": 0.79, "starts_tried": 10}, {"distance_Å": 2.2, "screening": -1.32e-05, "electrons": "49 σ, 56 π, 24 δ, 4 φ", "spin": 1, "S²": 0.76, "highest_filled_level_eV": -5.65, "dipole_D": 1.15, "next_configuration_eV": 0.62, "starts_tried": 22}, {"distance_Å": 2.4, "screening": -6.51e-05, "electrons": "49 σ, 56 π, 24 δ, 4 φ", "spin": 1, "S²": 0.76, "highest_filled_level_eV": -5.35, "dipole_D": 1.56, "next_configuration_eV": 0.09, "starts_tried": 26}]}, "convergence_with_the_basis": [{"distance_Å": 0.6, "r²SCAN_eV": {"double_zeta": 2638.5, "triple_zeta": 2595.2, "quadruple_zeta": 2580.5}, "triple_over_quadruple_in_%": 0.6}, {"distance_Å": 1.0, "r²SCAN_eV": {"double_zeta": 373.1, "triple_zeta": 366.4, "quadruple_zeta": 364.8}, "triple_over_quadruple_in_%": 0.4}, {"distance_Å": 1.6, "r²SCAN_eV": {"double_zeta": 27.46, "triple_zeta": 27.0, "quadruple_zeta": 26.8}, "triple_over_quadruple_in_%": 0.8}, {"distance_Å": 2.0, "r²SCAN_eV": {"double_zeta": 3.086, "triple_zeta": 2.979, "quadruple_zeta": 2.912}, "triple_over_quadruple_in_%": 2.3}], "against_VASP": {"about": "How close VASP's PAW files can come. These are other runs than those above: r²SCAN without spin and with Fermi smearing of 0.3 eV, for the pair and its atoms, so that both codes treat spin and occupations alike. The values are free energies. VASP had its PBE-made files, a cubic box of 11 Å and the stated cutoff. Its error is against PySCF with all electrons, and includes those of its frozen cores, its overlapping spheres, its cutoff and its box, and that of PySCF's basis. The box's reached 3.5% in tests with Cs, at 3 eV. VASP's error is given as a percentage only where the all-electron repulsion is over 3 eV. A null is a run that didn't converge or finish, as VASP's may not where its spheres overlap far.", "values": [{"distance_Å": 1.1, "all_electrons_eV": 233.1, "VASP_eV": {"Sb and Pb at 400 eV": 90.12, "Sb and Pb_d at 400 eV": 99.95, "Sb_sv_GW and Pb_sv_GW at 900 eV": 229.8}, "error_in_%": {"Sb and Pb at 400 eV": -61.3, "Sb and Pb_d at 400 eV": -57.1, "Sb_sv_GW and Pb_sv_GW at 900 eV": -1.4}}, {"distance_Å": 1.2, "all_electrons_eV": 149.6, "VASP_eV": {"Sb and Pb at 400 eV": 71.07, "Sb and Pb_d at 400 eV": 78.97, "Sb_sv_GW and Pb_sv_GW at 900 eV": 148.0}, "error_in_%": {"Sb and Pb at 400 eV": -52.5, "Sb and Pb_d at 400 eV": -47.2, "Sb_sv_GW and Pb_sv_GW at 900 eV": -1.1}}, {"distance_Å": 1.3, "all_electrons_eV": 96.8, "VASP_eV": {"Sb and Pb at 400 eV": 55.03, "Sb and Pb_d at 400 eV": 62.0, "Sb_sv_GW and Pb_sv_GW at 900 eV": 96.49}, "error_in_%": {"Sb and Pb at 400 eV": -43.2, "Sb and Pb_d at 400 eV": -36.0, "Sb_sv_GW and Pb_sv_GW at 900 eV": -0.3}}, {"distance_Å": 1.4, "all_electrons_eV": 62.93, "VASP_eV": {"Sb and Pb at 400 eV": 41.69, "Sb and Pb_d at 400 eV": 47.45, "Sb_sv_GW and Pb_sv_GW at 900 eV": 63.3}, "error_in_%": {"Sb and Pb at 400 eV": -33.7, "Sb and Pb_d at 400 eV": -24.6, "Sb_sv_GW and Pb_sv_GW at 900 eV": 0.6}}, {"distance_Å": 1.5, "all_electrons_eV": 40.85, "VASP_eV": {"Sb and Pb at 400 eV": 30.6, "Sb and Pb_d at 400 eV": 34.8, "Sb_sv_GW and Pb_sv_GW at 900 eV": 41.18}, "error_in_%": {"Sb and Pb at 400 eV": -25.1, "Sb and Pb_d at 400 eV": -14.8, "Sb_sv_GW and Pb_sv_GW at 900 eV": 0.8}}, {"distance_Å": 1.6, "all_electrons_eV": 26.23, "VASP_eV": {"Sb and Pb at 400 eV": 21.47, "Sb and Pb_d at 400 eV": 24.2, "Sb_sv_GW and Pb_sv_GW at 900 eV": 26.35}, "error_in_%": {"Sb and Pb at 400 eV": -18.1, "Sb and Pb_d at 400 eV": -7.7, "Sb_sv_GW and Pb_sv_GW at 900 eV": 0.4}}, {"distance_Å": 1.8, "all_electrons_eV": 9.775, "VASP_eV": {"Sb and Pb at 400 eV": 8.709, "Sb and Pb_d at 400 eV": 9.669, "Sb_sv_GW and Pb_sv_GW at 900 eV": 9.757}, "error_in_%": {"Sb and Pb at 400 eV": -10.9, "Sb and Pb_d at 400 eV": -1.1, "Sb_sv_GW and Pb_sv_GW at 900 eV": -0.2}}, {"distance_Å": 2.0, "all_electrons_eV": 2.198, "VASP_eV": {"Sb and Pb at 400 eV": 1.922, "Sb and Pb_d at 400 eV": 2.182, "Sb_sv_GW and Pb_sv_GW at 900 eV": 2.173}}, {"distance_Å": 2.2, "all_electrons_eV": -1.275, "VASP_eV": {"Sb and Pb at 400 eV": -1.311, "Sb and Pb_d at 400 eV": -1.29, "Sb_sv_GW and Pb_sv_GW at 900 eV": -1.287}}, {"distance_Å": 2.4, "all_electrons_eV": -2.785, "VASP_eV": {"Sb and Pb at 400 eV": -2.769, "Sb and Pb_d at 400 eV": -2.792, "Sb_sv_GW and Pb_sv_GW at 900 eV": -2.79}}]}, "run_times": ["a free atom's levels in PySCF, in r²SCAN and then Hartree–Fock, to choose its frozen core, 2 runs (1 atoms): 9 to 17 s each on 16 vCPUs (AMD EPYC).", "all-electron runs of a free atom in PySCF: a search of its configurations in r²SCAN, and then LDA, PBE0, ωB97M-V, Hartree–Fock, MP2 and CCSD(T), 2 runs (1 atoms): 84 to 137 s each on 16 vCPUs (AMD EPYC).", "all-electron runs of the pair at each distance in PySCF: a search of its configurations in r²SCAN, and then LDA, PBE0, ωB97M-V, Hartree–Fock, MP2 and CCSD(T) (2 atoms): 8,645 s on 32 vCPUs (AMD EPYC).", "a search of the pair's configurations, in all-electron Hartree–Fock in PySCF (2 atoms): 2,494 s on 32 vCPUs (AMD EPYC).", "all-electron r²SCAN single points without spin in PySCF, of the pair and its atoms (2 atoms): 354 s on 16 vCPUs (AMD EPYC)."]}